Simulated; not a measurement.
{"formula": "Ba3Sr2Ti5O15", "space_group": "C2/m", "property": "the gap in a hybrid made for molecules, with unscreened exchange at long range", "method": {"name": "a long-range corrected hybrid, starting from the crystal as relaxed in r²SCAN", "program": "dft", "settings": {"hybrid": "CAM-B3LYP"}, "run_in": "CAM-B3LYP", "as_run": ["The DFT code calculated the crystal as relaxed in r²SCAN, with no atom moved, in CAM-B3LYP, which has 19% exact exchange at short range and 65% at long range, with parameters fitted to molecules."], "in_general": "CAM-B3LYP (Yanai et al., 2004) and LC-ωPBE (Vydrov and Scuseria, 2006) lack a crystal's screening. Spin–orbit coupling and zero-point motion are left out. Allowing for those, in our tests CAM-B3LYP's gaps were 1 to 3 eV too wide in semiconductors and main-group oxides, and LC-ωPBE's 4 to 5, reaching 5 and 7 with partly filled d shells. CAM-B3LYP was within about 1 eV in alkali halides and alkaline-earth fluorides. The DFT code gives the levels and the moments. Our own scripts find the band edges, taking levels between the k-mesh's points from a like hybrid of shorter range.", "caveats": ["The real crystal has Ba and Sr at random. This is an ordered model of it, in a supercell of five formula units, which isn't cubic."]}, "notes": ["The DFT code calculated the crystal as relaxed in r²SCAN, with no atom moved, in CAM-B3LYP, which has 19% exact exchange at short range and 65% at long range, with parameters fitted to molecules."], "structure": {"cell": {"a": 16.79, "b": 5.602, "c": 6.861, "beta": 105.8}, "sites": [["Ba", "2a", 0, 0, 0], ["Ba", "4i", 0.4002, 0, 0.6016], ["Sr", "4i", 0.1997, 0, 0.8006], ["Ti", "2c", 0, 0, 0.5], ["Ti", "4i", 0.2011, 0, 0.2999], ["Ti", "4i", 0.3978, 0, 0.0995], ["O", "2b", 0, 0.5, 0], ["O", "4f", 0.25, 0.25, 0.5], ["O", "4i", 0.1006, 0, 0.3996], ["O", "4i", 0.2994, 0, 0.1989], ["O", "8j", 0.0523, 0.2475, 0.7002], ["O", "8j", 0.1533, 0.2504, 0.0971]], "relaxed_in": "r²SCAN", "starting_structure": "a guess, made by putting Sr on some of the Ba sites of a supercell of BaTiO3"}, "values": {"band_gap_by_CAM-B3LYP_in_eV": 6.32}, "notes_on_the_results": {"notes": ["Band gap (CAM-B3LYP): 6.32 eV, indirect, from the zone-boundary point k = (1, 0, −0.5) to Γ. The least direct gap is 6.41 eV, at Γ. r²SCAN's own gap is 2.20 eV, and its least direct gap is 2.32 eV. Here k is in the reciprocal axes of the conventional cell."]}, "run_times": {"this_calculation": ["CAM-B3LYP single point (25 atoms, 36 k-points): 3.2 min on 16 vCPUs (AMD EPYC).", "The DFT code, double-range-separated hybrid single point with band energies (25 atoms, 36 k-points, bands at 10 k-points): 12 min on 16 vCPUs (AMD EPYC).", "Together these used 3.9 vCPU-hours."]}}